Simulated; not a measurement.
{"material": "amorphous SiO₂/largely crystalline HfO₂ with an oxide layer of 50% Ba and 50% Ca", "family": "dipole layers between amorphous silica and largely crystalline hafnia", "design": {"dopant": "Ca", "codopant": "Ba", "share": 50}, "added_cations_1e14_per_cm2": {"Ba": 3.63, "Ca": 3.63}, "method": "Learned potentials made this structure. NEP89 quenched the two films, and PET-MAD relaxed them, and then, with every mass set to 25 u, melted the middle of the stack at 5000 K, held it at 3200 K for 4.5 ps, cooled it to 1400 K in 9 ps and then to 100 K, and relaxed it. r²SCAN at 500 eV (PAW, Γ point, dipole correction) then relaxed it for up to 12 steps, towards 0.12 eV/Å. Atoms tagged 0 stayed where the potentials put them, and those tagged 2 moved as one body. The undoped stacks' and crystalline oxides' values were calculated beforehand in the DFT code, with the same PAW files. A threshold shift is the vacuum step of a blank, which is the same stack with a layer of HfO₂, less this stack's.", "check_against_measurements": "This method missed its check: for six elements, differences between mean shifts were 0.32 V off, where 0.25 was allowed and predicting no change gives 0.44. That supports a large change's direction, and not its size. The other quantities are unchecked. No measured shift was compared for Ba. No measured shift was compared for Ca.", "limits": "There is no silicon channel, gate metal or fixed charge, and the layer was put at the interface by hand. The potentials have no explicit long-range electrostatics. PET-MAD's energies favour large dipoles more than r²SCAN's do, so it probably exaggerates differences between layers. The slab's free faces can set its gap. The melt's height is fixed by an assumed volume for each oxide, which the added thickness mostly repeats.", "note": "This is one small glass. Its step scatters from glass to glass by 0.6 to 1.2 V, depending on the layer, so only the mean of many is a prediction. A state's shares are as the DFT code divides it among the atoms, and another division would give other shares.", "zero_of_the_shifts": "The blank only adds HfO₂ to HfO₂, which should shift nothing, yet its vacuum step lies 0.26 ± 0.05 V from that of the stack with no layer, for an unknown cause. So the zero of these shifts is unsure by about that much, and those from the blank were mostly more negative than the measured ones.", "threshold_shift_of_all_cells_V": {"mean": -1.093, "standard_error": 0.077, "cells": 128, "mean_from_the_stack_with_no_layer": -0.828}, "r2SCAN": {"vacuum_step_hafnia_less_silica_eV": -0.601, "slab_gap_eV": 4.007, "highest_filled_state_shares": {"O": 0.94, "Si": 0.0, "Hf": 0.06, "Ba": 0.0, "Ca": 0.0}, "lowest_empty_state_shares": {"O": 0.62, "Si": 0.09, "Hf": 0.02, "Ba": 0.08, "Ca": 0.19}, "threshold_shift_V": -1.785, "largest_force_left_eV_per_angstrom": 0.107, "dopants": {"Ba": {"effective_coordination_number": 4.96, "oxygen_bond_angstrom": 2.68, "share_of_its_oxygens_on_Si": 0.61, "share_of_its_oxygens_on_Hf": 0.52}, "Ca": {"effective_coordination_number": 3.8, "oxygen_bond_angstrom": 2.262, "share_of_its_oxygens_on_Si": 0.81, "share_of_its_oxygens_on_Hf": 0.25}}, "Si_O_Si_bridges": 39, "oxygens_on_one_Si": 18, "O_O_bonds": 0}, "structure_from_the_learned_potentials": {"cell_angstrom": [10.5, 10.5, 29.0], "elements": "O Si Si Si O O O Si O O O Si Si O Si O Si Si Si O Si O O Si O O O Si Si O O O O O Si O O Si O O Si O O O O Si O O Si O O O O Si O Si O O O Si Si O O Si O O O O O O O O Hf O O Hf O O O O Hf O O Hf Hf O Hf O O O Hf O Hf O O O O O Hf O Hf O O O Hf O O Hf O O Hf Hf O O Hf O O O O Hf Hf O O O O Hf O Hf O O Hf O O O Hf O O O Hf O Hf O O Hf Ba O O Ca Ba Ca O Ca O O O O Ca Ba O Ba", "tags": "1110001111100100011011100101100111000101100000110010101100000111001000012121221112122112221111122121211122121111212222112211112222121122222211211111111111111111", "positions_angstrom": [[4.109, 0.199, 13.269], [4.32, 3.956, 11.34], [6.42, 7.285, 9.054], [1.159, 3.825, 5.83], [6.919, 7.622, 5.845], [6.469, 1.469, 6.067], [7.618, 2.368, 10.424], [8.22, 0.957, 9.854], [0.412, 1.734, 16.406], [4.742, 0.316, 10.693], [3.316, 8.562, 10.784], [8.874, 3.632, 6.155], [10.361, 4.846, 8.33], [3.843, 2.461, 11.879], [3.841, 4.795, 5.633], [1.033, 4.197, 7.416], [7.846, 0.888, 6.744], [4.746, 1.092, 12.109], [4.341, 9.47, 9.896], [4.77, 3.497, 5.234], [7.07, 2.916, 11.854], [9.848, 1.114, 9.735], [0.999, 7.51, 11.186], [8.081, 8.376, 6.729], [1.217, 0.791, 8.066], [0.141, 4.43, 9.849], [1.856, 8.238, 7.247], [1.815, 8.858, 11.365], [0.437, 0.054, 9.237], [8.982, 2.022, 6.448], [10.392, 9.069, 8.699], [3.523, 8.454, 14.672], [7.031, 6.353, 10.142], [6.374, 7.487, 14.533], [2.26, 1.358, 6.964], [3.602, 4.779, 7.233], [3.718, 9.927, 8.457], [6.007, 8.972, 18.804], [2.317, 4.683, 5.041], [7.974, 10.253, 10.852], [2.96, 9.785, 14.009], [7.567, 8.204, 8.288], [1.594, 2.268, 5.815], [10.159, 4.002, 5.203], [4.715, 6.122, 5.312], [6.066, 3.047, 6.118], [3.429, 5.088, 12.037], [5.562, 8.491, 9.716], [0.318, 7.854, 7.723], [0.245, 6.421, 8.496], [1.309, 10.173, 10.535], [8.157, 9.908, 6.188], [10.305, 0.941, 14.041], [4.162, 3.597, 8.175], [4.554, 9.585, 19.046], [7.603, 8.615, 14.504], [7.372, 3.883, 5.593], [3.384, 2.216, 7.776], [7.768, 0.681, 8.33], [3.17, 9.232, 7.08], [5.41, 7.195, 6.322], [3.95, 4.037, 9.722], [6.237, 1.61, 12.51], [0.564, 0.44, 15.374], [5.585, 6.609, 7.837], [2.811, 0.039, 6.187], [5.908, 4.052, 11.624], [9.612, 7.793, 6.602], [8.996, 4.578, 7.478], [4.389, 8.449, 6.39], [5.712, 3.369, 7.689], [1.87, 9.369, 12.879], [4.192, 10.461, 23.53], [2.006, 0.077, 18.309], [5.664, 10.462, 22.145], [3.155, 0.225, 19.862], [2.9, 8.719, 23.902], [8.185, 6.96, 21.951], [8.248, 6.761, 17.882], [6.769, 8.623, 20.262], [0.573, 1.491, 18.496], [8.188, 3.461, 21.952], [9.334, 8.377, 19.691], [4.192, 3.462, 23.533], [6.776, 5.214, 22.437], [1.691, 8.66, 20.331], [0.996, 3.996, 16.567], [5.66, 6.963, 22.143], [0.093, 1.711, 23.953], [0.093, 8.713, 23.956], [5.856, 3.09, 19.169], [0.559, 7.472, 17.883], [8.952, 3.674, 19.805], [5.385, 2.83, 17.242], [1.67, 5.286, 20.281], [2.939, 10.462, 21.945], [5.34, 8.71, 23.958], [9.586, 1.72, 20.031], [9.444, 3.461, 23.534], [7.528, 4.9, 15.667], [1.526, 5.216, 22.431], [4.232, 1.96, 19.835], [4.851, 5.762, 16.007], [1.7, 1.791, 20.308], [1.53, 1.714, 22.43], [0.408, 6.965, 22.14], [6.926, 1.588, 20.289], [6.78, 1.712, 22.438], [2.689, 3.514, 15.388], [9.62, 0.035, 18.219], [7.866, 6.781, 19.79], [9.5, 8.601, 17.443], [5.664, 3.463, 22.146], [9.538, 5.644, 20.03], [1.528, 8.714, 22.429], [0.413, 10.463, 22.14], [0.091, 5.213, 23.956], [5.338, 5.213, 23.959], [8.34, 7.967, 15.836], [2.761, 3.617, 19.788], [9.442, 6.962, 23.533], [8.19, 10.456, 21.953], [4.357, 4.504, 18.977], [7.715, 3.263, 18.372], [8.518, 8.373, 13.203], [8.327, 0.121, 19.823], [2.937, 3.464, 21.949], [9.447, 10.46, 23.532], [8.151, 5.214, 23.907], [8.153, 1.714, 23.908], [6.794, 6.53, 16.379], [2.897, 5.218, 23.902], [2.241, 5.421, 17.156], [6.962, 4.976, 20.228], [6.778, 8.712, 22.436], [2.933, 6.971, 21.947], [0.412, 3.464, 22.141], [2.901, 1.715, 23.902], [4.189, 6.964, 23.531], [5.341, 1.712, 23.959], [0.598, 7.071, 19.812], [10.379, 3.536, 18.313], [8.151, 8.711, 23.909], [3.908, 4.193, 16.818], [2.998, 8.04, 17.188], [2.185, 0.301, 15.013], [0.103, 9.532, 16.0], [8.777, 5.257, 13.971], [1.368, 2.862, 13.266], [4.419, 6.564, 13.907], [7.138, 9.977, 18.209], [1.932, 5.731, 10.284], [5.791, 7.597, 17.991], [8.19, 3.315, 12.904], [7.287, 10.17, 14.716], [0.036, 4.408, 14.901], [8.483, 0.29, 12.955], [7.662, 2.241, 15.999], [2.325, 2.914, 17.974], [8.92, 7.81, 10.809]]}, "structure_after_r2SCAN": {"cell_angstrom": [10.5, 10.5, 29.0], "elements": "O Si Si Si O O O Si O O O Si Si O Si O Si Si Si O Si O O Si O O O Si Si O O O O O Si O O Si O O Si O O O O Si O O Si O O O O Si O Si O O O Si Si O O Si O O O O O O O O Hf O O Hf O O O O Hf O O Hf Hf O Hf O O O Hf O Hf O O O O O Hf O Hf O O O Hf O O Hf O O Hf Hf O O Hf O O O O Hf Hf O O O O Hf O Hf O O Hf O O O Hf O O O Hf O Hf O O Hf Ba O O Ca Ba Ca O Ca O O O O Ca Ba O Ba", "tags": "1110001111100100011011100101100111000101100000110010101100000111001000012121221112122112221111122121211122121111212222112211112222121122222211211111111111111111", "positions_angstrom": [[3.921, 0.183, 13.456], [4.224, 3.831, 11.372], [6.421, 7.281, 9.047], [1.159, 3.825, 5.83], [6.919, 7.622, 5.845], [6.469, 1.469, 6.067], [7.517, 2.215, 10.48], [8.208, 0.864, 9.876], [0.061, 1.301, 16.516], [4.572, 0.153, 10.843], [3.225, 8.388, 10.643], [8.874, 3.632, 6.155], [10.361, 4.846, 8.33], [3.702, 2.354, 11.916], [3.841, 4.795, 5.633], [1.033, 4.197, 7.416], [7.846, 0.888, 6.744], [4.572, 0.981, 12.225], [4.28, 9.385, 9.896], [4.77, 3.497, 5.234], [6.96, 2.748, 11.909], [9.83, 1.078, 9.755], [0.934, 7.435, 11.181], [8.081, 8.376, 6.729], [1.217, 0.791, 8.066], [0.115, 4.411, 9.838], [1.856, 8.238, 7.247], [1.778, 8.769, 11.309], [0.435, 0.043, 9.237], [8.982, 2.022, 6.448], [10.392, 9.069, 8.699], [3.349, 8.273, 14.713], [7.0, 6.301, 10.105], [6.085, 7.107, 14.578], [2.26, 1.358, 6.964], [3.602, 4.779, 7.233], [3.718, 9.927, 8.457], [5.664, 8.496, 18.896], [2.317, 4.683, 5.041], [7.991, 10.123, 10.838], [2.805, 9.625, 14.084], [7.567, 8.204, 8.288], [1.594, 2.268, 5.815], [10.159, 4.002, 5.203], [4.715, 6.122, 5.312], [6.066, 3.047, 6.118], [3.345, 4.976, 12.063], [5.559, 8.482, 9.718], [0.318, 7.854, 7.723], [0.245, 6.421, 8.496], [1.321, 10.128, 10.519], [8.157, 9.908, 6.188], [9.985, 0.513, 14.136], [4.162, 3.597, 8.175], [4.234, 9.165, 19.144], [7.296, 8.248, 14.568], [7.372, 3.883, 5.593], [3.384, 2.216, 7.776], [7.768, 0.681, 8.33], [3.17, 9.232, 7.08], [5.41, 7.195, 6.322], [3.915, 3.972, 9.739], [6.096, 1.455, 12.575], [0.247, 0.025, 15.474], [5.585, 6.609, 7.837], [2.811, 0.039, 6.187], [5.808, 3.891, 11.668], [9.612, 7.793, 6.602], [8.996, 4.578, 7.478], [4.389, 8.449, 6.39], [5.712, 3.369, 7.689], [1.855, 9.27, 12.82], [3.837, 9.964, 23.638], [1.689, -0.375, 18.408], [5.31, 9.965, 22.254], [2.819, -0.24, 19.982], [2.545, 8.221, 24.011], [7.83, 6.463, 22.059], [7.864, 6.371, 17.973], [6.389, 8.098, 20.351], [0.242, 1.028, 18.606], [7.833, 2.964, 22.06], [8.996, 7.887, 19.807], [3.838, 2.964, 23.641], [6.422, 4.717, 22.545], [1.351, 8.174, 20.433], [0.69, 3.585, 16.732], [5.305, 6.465, 22.251], [-0.262, 1.214, 24.062], [-0.262, 8.215, 24.064], [5.52, 2.629, 19.277], [0.204, 7.013, 17.982], [8.622, 3.179, 19.937], [5.069, 2.446, 17.336], [1.314, 4.789, 20.394], [2.584, 9.965, 22.053], [4.985, 8.213, 24.067], [9.261, 1.235, 20.161], [9.089, 2.964, 23.642], [7.218, 4.538, 15.767], [1.171, 4.719, 22.54], [3.9, 1.495, 19.934], [4.515, 5.373, 16.041], [1.365, 1.307, 20.412], [1.175, 1.216, 22.538], [0.054, 6.467, 22.249], [6.584, 1.094, 20.396], [6.425, 1.214, 22.547], [2.374, 3.118, 15.531], [9.31, -0.438, 18.347], [7.543, 6.295, 19.903], [9.163, 8.166, 17.559], [5.309, 2.965, 22.254], [9.198, 5.167, 20.11], [1.174, 8.217, 22.537], [0.058, 9.966, 22.248], [-0.264, 4.716, 24.064], [4.983, 4.716, 24.067], [8.024, 7.587, 15.9], [2.435, 3.145, 19.901], [9.087, 6.465, 23.641], [7.836, 9.958, 22.061], [4.027, 4.053, 19.105], [7.403, 2.73, 18.5], [8.225, 8.049, 13.266], [8.0, -0.35, 19.943], [2.582, 2.967, 22.057], [9.092, 9.962, 23.64], [7.796, 4.717, 24.015], [7.798, 1.217, 24.016], [6.446, 6.165, 16.443], [2.542, 4.72, 24.01], [1.928, 5.014, 17.321], [6.626, 4.479, 20.317], [6.423, 8.215, 22.544], [2.578, 6.474, 22.055], [0.057, 2.967, 22.249], [2.546, 1.217, 24.01], [3.834, 6.466, 23.639], [4.986, 1.214, 24.067], [0.277, 6.583, 19.908], [10.056, 3.076, 18.456], [7.796, 8.214, 24.017], [3.601, 3.824, 16.935], [2.611, 7.74, 17.238], [1.876, -0.002, 15.088], [-0.165, 9.102, 16.105], [8.558, 4.992, 14.153], [1.086, 2.461, 13.432], [4.117, 6.296, 13.982], [6.84, 9.467, 18.322], [1.911, 5.664, 10.314], [5.374, 7.18, 18.008], [8.077, 3.136, 12.955], [6.945, 9.795, 14.768], [-0.235, 4.013, 15.041], [8.151, -0.036, 13.044], [7.338, 1.905, 16.096], [1.985, 2.466, 18.084], [8.887, 7.662, 10.883]]}, "run_times": ["melt and quench of 2 cells with the learned potential PET-MAD, 64 runs (160 atoms): 1,966 to 6,242 s each on 4 vCPUs (AMD EPYC, Intel Xeon).", "r²SCAN relaxation, 128 runs (160 atoms): 118 to 1,112 s each on 16 vCPUs (AMD EPYC, Intel Xeon).", "HSE06 single point, 4 runs (160 atoms): 519 to 1,405 s each on 16 vCPUs (AMD EPYC, Intel Xeon)."]}